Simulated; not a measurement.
{"formula": "Ca3ScGa4", "space_group": "P4/mmm", "property": "plasma frequency and Fermi velocity", "method": {"name": "r²SCAN", "program": "The DFT code and BoltzTraP2 26.3.1", "known_error": "In our tests on 28 metals, its plasma frequencies missed the measured ones by 13% in the median and were mostly too high, most of all in the magnets Fe and FeSn, at 1.7 and 2.6 times the measured."}, "notes": ["BoltzTraP2 interpolated the bands from 735 irreducible k-points. The sums over the Fermi surface are at 300 K, without spin–orbit coupling. The plasma frequency is Drude's, unscreened. All electrons are taken to have one mean free path λ, which isn't calculated. Correlations that make electrons heavier are left out."], "structure": {"cell": {"a": 3.545, "c": 14.446}, "sites": [["Ca", "1a", 0, 0, 0], ["Ca", "2g", 0, 0, 0.2617], ["Sc", "1b", 0, 0, 0.5], ["Ga", "2h", 0.5, 0.5, 0.1313], ["Ga", "2h", 0.5, 0.5, 0.3981]], "relaxed_in": "r²SCAN", "starting_structure": "a calculated one from the Alexandria database"}, "values": {"plasma_frequency_eV": 4.82, "rms_fermi_velocity_1e5_m_per_s": 6.48, "resistivity_times_mean_free_path_1e-16_ohm_m2": 15.2, "lowest_plasma_frequency_eV": 3.86, "highest_plasma_frequency_eV": 5.23, "resistivity_times_mean_free_path_along_best_axis_1e-16_ohm_m2": 13.3, "resistivity_times_mean_free_path_along_worst_axis_1e-16_ohm_m2": 21.2}, "ground_state": {"method": "r²SCAN", "program": "dft", "energy_above_hull_meV_per_atom": 55, "magnetic_order": "none"}, "notes_on_the_results": {"notes": ["The plasma frequency is 5.23 eV in the ab plane and 3.86 along c, with a root mean square of 4.82. On their own k-mesh, these sums have 0.48 states per eV and atom at the Fermi level.", "The resistivity times λ is 13.3 × 10⁻¹⁶ Ω m² in the ab plane and 21.2 along c, with a harmonic mean of 15.2."]}, "run_times": {"this_property": ["r²SCAN single point with band energies, 2 runs (8 atoms, 256 k-points): 14 s (bands at 128 k-points) and 16 s (bands at 56 k-points) on 4 vCPUs (AMD EPYC).", "r²SCAN single point with band energies, 5 runs (8 atoms, 256 k-points): from 8 s (bands at 300 k-points) to 15 s (bands at 735 k-points) on 16 vCPUs (AMD EPYC), summing to 54 s.", "BoltzTraP2, band interpolation and Boltzmann transport, 4 runs (8 atoms, 8 bands): from 11 s (56 irreducible k-points) to 15 s (735 irreducible k-points) on 4 vCPUs (Intel Xeon), summing to 52 s.", "Together these used 20 vCPU-minutes."]}}